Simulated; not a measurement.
{"formula": "AsS5F", "space_group": "P1", "property": "piezoelectric response", "method": {"name": "r²SCAN+rVV10, from the Berry phases and stresses of strained cells, the Born charges and the vibrations at Γ, at 0 K, with the response to a field in r²SCAN", "program": "dft", "known_error": "In our tests of r²SCAN on three crystals like wurtzite, d₃₃ was 2 to 20% from the measured one, and a soft crystal's coefficients, or those whose electrons' and atoms' parts largely cancel, can be much further off."}, "notes": ["The coefficients are the independent ones of one domain, in Voigt's notation, with x along a and y in the plane of a and b. e is for a held strain, and d for a free crystal. Both change sign in the inverted crystal.", "The remaining notes are on the crystal's structure and ground state.", "The gap in r²SCAN+rVV10 is typically 20 to 30% too narrow, by our tests."], "caution": "Some of these results are doubtful; see the notes after them.", "structure": {"cell": {"a": 4.471, "b": 4.631, "c": 8.088, "alpha": 104.14, "beta": 88.26, "gamma": 100.81}, "sites": [["As", "1a", 0, 0, 0], ["S", "1a", 0.0301, 0.2191, 0.7771], ["S", "1a", 0.0584, 0.71, 0.3356], ["S", "1a", 0.3819, 0.7096, 0.5149], ["S", "1a", 0.6662, 0.4283, 0.3858], ["S", "1a", 0.7462, 0.5144, 0.869], ["F", "1a", 0.375, 0.9183, -0.0148]], "relaxed_in": "r²SCAN+rVV10", "starting_structure": "a calculated one from the Alexandria database"}, "values": {"largest_longitudinal_e_C_per_m2": 0.32, "largest_longitudinal_d_pC_per_N": null, "largest_shear_d_pC_per_N": null, "size_of_hydrostatic_d_pC_per_N": 5.4, "largest_longitudinal_g_mV_m_per_N": null, "largest_thickness_coupling_k2_percent": 1.8, "largest_shear_thickness_coupling_k2_percent": 2.4, "largest_clamped_film_e31f_C_per_m2": 0.16, "largest_harvesting_figure_GPa": 0.46, "e_C_per_m2": {"e11": 0.32, "e12": -0.02, "e13": -0.03, "e14": 0.02, "e15": -0.04, "e16": -0.02, "e21": 0.01, "e22": -0.11, "e23": -0.02, "e24": -0.06, "e25": 0.01, "e26": 0.06, "e31": 0.01, "e32": 0.03, "e33": -0.11, "e34": -0.01, "e35": -0.01, "e36": -0.02}, "d_pC_per_N": null}, "ground_state": {"method": "r²SCAN+rVV10", "program": "dft", "energy_above_hull_meV_per_atom": 101, "magnetic_order": "none"}, "notes_on_the_results": {"notes": ["Elastic constants, with the atoms free and no field: C₁₁ = 94.1, C₁₂ = 19.9, C₁₃ = 5.2, C₂₂ = 41.9, C₂₃ = 10.1, C₃₃ = 18.3, C₄₄ = 8.8, C₅₅ = 3.2 and C₆₆ = 10.2 GPa, among others.", "The longitudinal e is largest in size along (x, y, z) = (−1.00, 0.00, 0.08), at −0.32 C/m². Of that, +0.19 comes from the electrons with the atoms held, and −0.51 from the atoms' shifts, to which the vibration at 554 cm⁻¹ (81% F and 18% As, by kinetic energy) gives −0.48.", "A plate's most nearly longitudinal thickness vibration has a coupling k² of up to 1.8%, with the plate's normal along (x, y, z) = (−0.98, −0.10, 0.18). Along it, the static permittivity with the cell held is 6.6, and the stiffness against stretching is 86 GPa. A shear thickness vibration's k² is up to 2.4%, with the normal along (x, y, z) = (0.53, 0.24, 0.81). Its motion is along (x, y, z) = (−0.28, 0.22, 0.93), with an e of 0.12 C/m² in size and a stiffness at zero field of 13.3 GPa. The static permittivity along that normal is 5.3.", "In a film that its substrate holds in the plane, the transverse coefficient e₃₁,f, which is the charge on its faces for a stretch in the plane, is up to 0.16 C/m² in size, with the film's normal along (x, y, z) = (0.95, 0.27, −0.17). With that normal, e₃₁,f is −0.16 C/m² for a stretch along (x, y, z) = (−0.27, 0.96, 0.04), against −0.05 for one across that. Of the −0.16, +0.08 comes from the electrons with the atoms held, and −0.24 from the atoms' shifts. The harvesting figure e₃₁,f²/ε is up to 0.46 GPa, with the normal along (x, y, z) = (−0.61, −0.31, 0.73), where e₃₁,f is 0.15 C/m² in size and the film's relative permittivity is 5.6.", "The strain coefficients d are too unsure to count one by one, since together they would change by more than a quarter with C₁₁, C₂₂, … C₆₆ each 1 GPa stiffer and the vibrations stiffer by their likely error. Most of that change comes from the elastic constants. So stiffened, the largest longitudinal d would be 7.7 pC/N, a plate's largest voltage coefficient g would be 169 mV m/N and the largest shear coefficient would be 15.3 pC/N. The hydrostatic coefficient, which is the polarisation that an equal pressure on all sides gives, is less sensitive, and is 5.4 pC/N in size.", "Those oversensitive figures came out as follows: the largest longitudinal d 12.5 pC/N, a plate's largest g 245.1 mV m/N and the largest shear coefficient 21.9 pC/N."]}, "run_times": {"this_property": ["r²SCAN+rVV10 finite-difference Γ-point phonons with their ground state (7 atoms, 168 k-points): 2.3 min on 16 vCPUs (Intel Xeon).", "r²SCAN DFPT permittivity and Born charges with their ground state (7 atoms, 168 k-points, further k-points of its own for the field's response): 42 s on 16 vCPUs (Intel Xeon).", "r²SCAN+rVV10 single point with Berry-phase polarisation, 13 runs (7 atoms, 224 k-points): 7 to 16 s each on 16 vCPUs (Intel Xeon), summing to 2.1 min.", "Together these used 83 vCPU-minutes."]}}